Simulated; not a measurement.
{"material": "amorphous SiO₂/largely crystalline HfO₂ with an oxide layer of 50% In and 50% Sn", "family": "dipole layers between amorphous silica and largely crystalline hafnia", "design": {"dopant": "Sn", "codopant": "In", "share": 50}, "added_cations_1e14_per_cm2": {"In": 3.63, "Sn": 3.63}, "method": "Learned potentials made this structure. NEP89 quenched the two films, and PET-MAD relaxed them, and then, with every mass set to 25 u, melted the middle of the stack at 5000 K, held it at 3200 K for 4.5 ps, cooled it to 1400 K in 9 ps and then to 100 K, and relaxed it. r²SCAN in our DFT code at 500 eV (PAW, Γ point, dipole correction) then relaxed it for up to 12 steps, towards 0.12 eV/Å. Atoms tagged 0 stayed where the potentials put them, and those tagged 2 moved as one body. The undoped stacks' and crystalline oxides' values were calculated beforehand in our DFT code, with the same PAW files. A threshold shift is the vacuum step of a blank, which is the same stack with a layer of HfO₂, less this stack's.", "check_against_measurements": {"summary": "This method missed its check against measured shifts twice. At first, against the stack with no layer, only three of La, Al, Y, Mg and Sc had the right sign, where four were asked. The blank was brought in after that, and Ti, Ta, Sr and three lanthanides were tried, the last with Y standing in for them in the melt. Differences between layers were then 0.32 V off (root mean square), where 0.25 was allowed and predicting no change gives 0.44. Against the blank, ten of the 11 shifts were too negative, and two of the three measured as positive weren't reproduced. The most negative shift was about twice the largest reported for it, and for the four new elements with negative measured shifts, differences were no better than predicting none. So the check supports a large change's direction, and not its size. Most measured doses are unknown, and two values are inferred from abstracts. The other elements, and the gap, thickness and energy, are unchecked.", "properties": {"threshold shift": {"bar": "missed, with differences between layers 0.32 V off, where 0.25 was allowed and predicting no change gives 0.44, and two of three measured positive shifts not reproduced", "least_change_taken_as_resolved": "0.75 V"}}}, "limits": "There is no silicon channel, gate metal or fixed charge, and the layer was put at the interface by hand. The potentials have no explicit long-range electrostatics. PET-MAD's energies favour large dipoles more than r²SCAN's do, so it probably exaggerates differences between layers. The slab's free faces can set its gap. The melt's height is fixed by an assumed volume for each oxide, which the added thickness mostly repeats.", "zero_of_the_shifts": "The blank only adds HfO₂ to HfO₂, which should shift nothing, yet its vacuum step lies 0.26 ± 0.05 V from that of the stack with no layer, for an unknown cause. So the zero of these shifts is unsure by about that much, and those from the blank were mostly more negative than the measured ones. This layer's mean shift is negative from the blank and positive from the stack with no layer, so the calculation doesn't show which way it moves a threshold.", "cells": 125, "threshold_shift_V": {"mean": -0.106, "standard_error": 0.069}, "added_thickness_angstrom": {"mean": 2.532, "standard_error": 0.025}, "slab_gap_r2SCAN_plus_HSE06_opening_eV": {"mean": 3.571, "standard_error": 0.055}, "energy_per_cation_from_crystalline_oxide_eV": {"mean": 0.599, "standard_error": 0.032}, "single_cells_shifts_V": [-1.99, -0.03, -0.51, -1.19, -0.05, -0.25, -0.07, -0.15, 1.28, -0.45, -0.31, 0.0, 0.6, -0.11, 0.02, 0.69, 1.1, -0.44, 2.03, 0.8, -0.77, -0.12, 0.66, 0.31, -0.34, 0.65, 0.13, 0.3, 0.39, 0.84, -0.27, -0.8, 0.26, 1.62, 0.36, -0.33, -0.4, 0.28, -0.55, -0.2, 0.45, -0.6, -0.87, 0.73, -0.58, 1.42, -0.48, -0.64, -0.4, -0.1, -0.35, -0.72, 0.41, -0.14, 0.19, -0.58, 0.48, 0.19, -1.9, 0.2, 0.4, 0.05, -0.41, 0.4, 0.77, 0.44, -0.17, 0.32, 0.52, 0.24, -0.07, -1.26, -0.7, -0.92, -1.28, -0.08, 0.66, -0.67, 0.18, 0.32, -0.97, -0.89, -0.3, -0.9, 0.17, -0.73, -1.0, 0.21, 0.23, 1.3, 2.42, -0.03, 0.55, -2.32, 0.49, -2.03, -0.68, -1.14, -1.37, 0.02, -0.95, 0.11, 0.6, 0.11, -0.01, -0.09, -1.22, 0.32, -1.42, -0.05, -0.37, 1.19, -0.42, 0.21, -0.75, -0.53, -0.5, -0.24, 0.16, 0.08, 0.24, 0.42, -1.26, 0.75, -1.0], "report": "Means over 125 cells, each ± its standard error. Learned potentials melted, quenched and relaxed them, and r²SCAN relaxed their middles further.\nLeft out: 2 because the gap was under 0.2 eV; 1 because an atom of the melt reached an outer face.\nThreshold shift from the blank: −0.11 ± 0.07 V. Single cells scatter by 0.77 V, with quartiles of −0.58, −0.07 and +0.32 V.\nThat is a dipole of −0.04 ± 0.03 D for each added cation, counted positive where the hafnia's side is positive.\nFrom the stack with no layer, the shift would be +0.15 ± 0.07 V. The check against measurements didn't settle which zero is better. The two zeros give opposite signs here.\nFormal ionic charges on the same atoms, with no electronic screening, would give −0.75 ± 0.32 V from the blank.\nIn 4 of the cells, HSE06 at fixed atoms moves the shift by −0.06 ± 0.03 V. That isn't included.\nNo measured shift was compared for In.\nNo measured shift was compared for Sn.\nIn: effective coordination number 4.7, with In–O bonds of 2.12 Å. Of its oxygens, 34% also bind Si and 60% Hf. Its depths have a standard deviation of 2.0 Å.\nSn: effective coordination number 5.0, with Sn–O bonds of 2.03 Å. Of its oxygens, 33% also bind Si and 58% Hf. Its depths have a standard deviation of 1.9 Å.\nAgainst the stack with no layer, Si–O–Si bridges change by −2.2 ± 0.2 a cell, and oxygens on just one Si by +4.5 ± 0.4. Against the blank, whose HfO₂ itself opens about two bridges, they change by −0.1 ± 0.2 and +0.3 ± 0.4.\nCells with an O–O bond: 2.\nThickness added to the stack with no layer: +2.53 ± 0.02 Å. The melt was held 2.64 Å taller, by an assumed 36.4 Å³ for each added cation with its oxygen, so this thickness mostly repeats an input.\nGap of the whole slab: 3.57 ± 0.06 eV, against 5.09 in the blank. It is r²SCAN's mean of 2.56 eV, plus the 1.02 eV that HSE06 adds in 4 of the cells.\nIn r²SCAN the highest filled state lies 95% on O, with 32% in the two unmelted outer layers. In r²SCAN the lowest empty state lies 57% on O, 21% on Sn, 15% on In, with 2% in the two unmelted outer layers. A state's shares are as our DFT code divides it among the atoms, and another division would give other shares.\nEnergy to take in a cation from In₂O₃ (space group 206, relaxed in r²SCAN in VASP) and SnO₂ (space group 136, relaxed in r²SCAN in VASP): +0.60 ± 0.03 eV. It includes what the fast quench leaves in the glass.\nr²SCAN's root mean square force on the melted atoms was 0.20 eV/Å before it relaxed them. The largest force left in a cell has a median of 0.11 eV/Å, and is at most 2.21.", "run_times": ["melt and quench of 2 cells with the learned potential PET-MAD, 64 runs (166 atoms): 2,500 to 6,075 s each on 4 vCPUs (AMD EPYC, Intel Xeon).", "r²SCAN relaxation in our DFT code, 127 runs (166 atoms): 131 to 1,155 s each on 16 vCPUs (AMD EPYC, Intel Xeon).", "HSE06 single point in our DFT code, 4 runs (166 atoms): 437 to 1,219 s each on 16 vCPUs (AMD EPYC, Intel Xeon)."]}